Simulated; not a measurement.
{"formula": "Ba4Ru3NbO12", "space_group": "R-3m", "property": "Mössbauer parameters", "of": {"nucleus": "99Ru"}, "method": {"name": "r²SCAN", "program": "dft", "known_error": "In our tests its isomer shifts missed 11 measured ones by 0.06 mm/s on average, of a range of 1.9."}, "notes": ["The parameters are for atoms at rest. Velocities are for the γ ray of 89.4 keV. The coupling is eQVzz, for the excited level's tabulated quadrupole moment Q of +231 mb (Stone, IAEA, INDC(NDS)-0833, 2021). A site's number counts its element's sites in the structure's order.", "The hyperfine field rests on the calculated magnetic order, leaves out its orbital and dipolar parts, which can be as large, and isn't given as a value. In our tests on two oxides, with parallel spins, it was 0.9 and 2.9 times the measured one.", "The isomer shift is against Ru metal, from the density at the nucleus by a straight line that is fitted to the measured shifts of 11 sites. Four of those are complex ions, which we calculated in salts of our own choice. We haven't compared this nucleus's calculated couplings with measured ones.", "The gradients are those of the magnetic state, whose order, uneven filling of the orbitals or slight distortion can give a site a gradient or an asymmetry that the structure's symmetry forbids.", "The gradient at Ru depends on how its open d shell is filled, which spin–orbit coupling, left out here, can change. In our tests on four salts of Fe with nearly degenerate d orbitals, the splittings were mostly 1.6 to 3 times too large.", "A range runs over a site's atoms, which the magnetic state makes differ.", "The remaining notes are on the crystal's structure and ground state.", "Without a U, r²SCAN can turn an insulating oxide or halide with moments into a metal.", "r²SCAN can give a metal moments that are too large, or that the real one lacks, and can choose the wrong order."], "caution": "The crystal's structure or ground state is in some doubt; see the notes after the results.", "values": {"sites": {"Ru1": {"isomer_shift_mm_per_s": -0.34, "quadrupole_coupling_mm_per_s": 0.79, "Vzz_1e21_V_per_m2": 10.2, "asymmetry": 0, "Vzz_axis": "along c", "contact_hyperfine_field_T": null}, "Ru2": {"isomer_shift_mm_per_s": -0.35, "quadrupole_coupling_mm_per_s": {"from": -0.23, "to": 0.19}, "Vzz_1e21_V_per_m2": {"from": -3.03, "to": 2.47}, "asymmetry": 0, "Vzz_axis": "along c", "contact_hyperfine_field_T": null}}, "mean_isomer_shift_mm_per_s": -0.35}, "structure": {"cell": {"a": 5.767, "c": 28.645}, "sites": [["Ba", "6c", 0, 0, 0.2139], ["Ba", "6c", 0, 0, 0.3708], ["Ru", "3a", 0, 0, 0], ["Ru", "6c", 0, 0, 0.088], ["Nb", "3b", 0, 0, 0.5], ["O", "18h", 0.1564, 0.8436, 0.9556], ["O", "18h", 0.1643, 0.8357, 0.5394]], "relaxed_in": "r²SCAN", "starting_structure": "a calculated one from the Open Quantum Materials Database"}, "ground_state": {"method": "r²SCAN", "program": "dft", "energy_above_hull_meV_per_atom": 0, "magnetic_order": "antiferromagnetic"}, "notes_on_the_results": {"notes": ["At Ru1 the calculation gives a contact hyperfine field of size 6.7 T.", "At Ru2 the calculation gives a contact hyperfine field of size 21.3 to 23.0 T.", "By Löwdin's projections, Ru1's d orbitals hold 6.46 electrons, and dxy + dx²−y² − (dxz + dyz)/2 − dz² is +0.39, with z along the axis of Vzz; Ru2's d orbitals hold 6.35 electrons, and dxy + dx²−y² − (dxz + dyz)/2 − dz² is −0.06, with z along the axis of Vzz. These counts move charge from anions to cations, so they compare only between sites with like neighbours, and to about 0.03 electron. A positive imbalance makes Vzz more positive, but uneven p orbitals, which aren't counted, often outweigh it.", "The remaining notes are on the crystal's structure and ground state.", "The Ru ions lie on a symmetry axis and, by a rough count from the net moment, may have their d level partly filled. Uniform strains that split it led to no clearly lower state, but no run started from a Jahn–Teller distortion that alternates from ion to ion. So r²SCAN could have missed a gap that needs such a distortion, or an order of the orbitals or charges.", "In its magnetic order, a distortion shifts atoms by up to 0.02 Å, which is averaged out in the structure that is given.", "The ground state leaves out spin–orbit coupling, which is strong on Ru, and can change or remove the moments, and with them the order and any gap."]}, "run_times": {"this_property": ["r²SCAN single point with electric field gradients, 2 runs (40 atoms, spin-polarised): 1.9 min (98 k-points) and 2.6 min (196 k-points) on 16 vCPUs (AMD EPYC).", "r²SCAN single point (40 atoms, 196 k-points, spin-polarised): 2.9 min on 16 vCPUs (AMD EPYC).", "Together these used 2.0 vCPU-hours."]}}